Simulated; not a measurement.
{"formula": "Li3CeSe3", "space_group": "R-3", "property": "effective masses", "method": {"name": "r²SCAN without spin–orbit coupling or phonons, as the bare bands' conductivity masses, averaged over each edge's carriers at 300 K", "program": "The DFT code and BoltzTraP2 26.3.1"}, "notes": ["A carrier's mass is the harmonic mean over directions.", "The distance to the next band is the least at one k-point, among the states within 0.1 eV of the edge.", "The moments are held in their order, which a real crystal may have lost at 300 K. Another order, even of nearly the same energy, can halve or double a heavy mass.", "Values are capped at 50 mₑ. A heavier mass is only rough, and the interpolation's noise can make it far too light.", "Coordinates of k are in the reciprocal axes of the conventional cell.", "The remaining notes are on the crystal's structure and ground state.", "r²SCAN leaves the 4f electron of trivalent Ce at the Fermi level, which can make an insulator a metal. A partly filled 4f shell has several states in r²SCAN, and a calculation can end in one that is up to 0.1 eV per atom above the lowest.", "r²SCAN can choose the wrong magnetic order, or give one to a crystal that really has none."], "caution": "Some of these results are doubtful; see the notes after them.", "structure": {"cell": {"a": 7.437, "c": 20.778}, "sites": [["Li", "18f", 0.0085, 0.3102, 0.1228], ["Ce", "6c", 0, 0, 0.3337], ["Se", "18f", 0.0034, 0.3598, 0.9145]], "relaxed_in": "r²SCAN", "starting_structure": "a calculated one from the Alexandria database"}, "values": {"electron_mass_mₑ": "over 50", "electron_masses_by_direction_mₑ": {"in the ab plane": 40, "along c": "over 50"}, "electron_density_of_states_mass_mₑ": 31, "effective_density_of_conduction_states_at_300_K_per_cm3": 4.3e+21, "conduction_bottom_at": "zone-boundary point k = (0, 0.5, 1)", "distance_to_the_next_conduction_band_of_its_spin_eV": 0.0, "hole_mass_mₑ": "over 50", "hole_masses_by_direction_mₑ": {"in the ab plane": "over 50", "along c": "over 50"}, "hole_density_of_states_mass_mₑ": 37, "effective_density_of_valence_states_at_300_K_per_cm3": 5.6e+21, "valence_top_at": "zone-boundary point k = (0, 0, 1.5)", "distance_to_the_next_valence_band_of_its_spin_eV": 1.5}, "ground_state": {"method": "r²SCAN", "program": "dft", "energy_above_hull_meV_per_atom": 7, "magnetic_order": "antiferromagnetic"}, "notes_on_the_results": {"notes": ["Electrons, whose edge lies at the zone-boundary point k = (0, 0.5, 1): 39.9 mₑ in the ab plane and 110 along c, with a harmonic mean of 51. Their density-of-states mass, with all bands and valleys, is 30.8 mₑ. At the edge's own wavevector, the next band of its spin lies 0.04 eV higher. Among the states within 0.1 eV of the edge, that vertical distance falls to zero.", "The valence band comes within 0.02 eV of its top at the zone-boundary point k = (0, 0.5, 1) too.", "Holes, whose edge lies at the zone-boundary point k = (0, 0, 1.5): 7200 mₑ in the ab plane and 30000 along c, with a harmonic mean of 9600. Their band comes within 0.02 eV of that edge at the zone-boundary point k = (0, 0.5, 1), where the gap counts as direct. Their density-of-states mass, with all bands and valleys, is 36.9 mₑ. At the edge's own wavevector, the next band of its spin lies 1.79 eV lower. Among the states within 0.1 eV of the edge, that vertical distance falls to about 1.50 eV.", "HSE06 puts the conduction bottom at zone-boundary point k = (0.5, 0, 0.5), so the electrons' masses may differ from these.", "HSE06 puts the valence top at Γ, so the holes' masses may differ from these.", "The gap of these bands, 1.10 eV, is well under HSE06's, 3.47, so their edges may be other states than the real ones, or have other shapes.", "The conduction band may be cerium's 4f, which r²SCAN misplaces.", "The remaining notes are on the crystal's structure and ground state.", "Beside the open 4f shell of trivalent Ce, the gap in r²SCAN usually opens at the 4f levels, and one of this size was typically a third of HSE06's in our tests."], "on_the_method": {"known_error": "We have no test on magnets or on bands as narrow as its electrons' and holes', whose masses depend strongly on the functional, and whose real carriers often hop as small polarons."}}, "run_times": {"this_property": ["r²SCAN single point with band energies, 5 runs (14 atoms, 5×5×5 k-mesh, spin-polarised): from 48 s (bands at 35 k-points) to 3.3 min (bands at 320 k-points) on 16 vCPUs, summing to 10 min.", "BoltzTraP2, band interpolation and Boltzmann transport (14 atoms, 8 bands, 38 irreducible k-points): 6 s on 4 vCPUs (AMD EPYC).", "Together these used 2.7 vCPU-hours."]}}